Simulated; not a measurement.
{"formula": "Zr3Ni4Sb2As2", "space_group": "I-42m", "property": "Seebeck coefficient against doping and temperature", "of": {"carriers": "holes"}, "method": {"name": "Boltzmann equation at a constant relaxation time, on r²SCAN's bands with spin–orbit coupling", "program": "The DFT code and BoltzTraP2 26.3.1", "known_error": "In our tests on 18 doped crystals with gaps under 1 eV in r²SCAN, it missed 76 measured coefficients by 24 μV/K in the median, and nine in ten by under 100."}, "notes": ["BoltzTraP2 interpolated the bands from 161 k-points that symmetry leaves distinct, and misses further points near the edges by about 3 meV.", "The undoped values hang on the gap, and the coefficient above all on the assumption that electrons and holes have the same relaxation time. At 300 K they hold only for a perfect crystal, since a real one's defects can outnumber so few carriers. At 300 K the coefficient can be tens of μV/K off, since the sums count no state over 18 kT from the Fermi level.", "Each mass is that of one parabolic band with as many holes and the same conductivity or Seebeck coefficient. Those are of the holes alone, and count the undoped crystal's own among them.", "The values without an axis are for grains of all orientations side by side.", "While one sign of carrier conducts, the coefficient depends on how the relaxation time changes with energy, and not on its length. The second set of values has scattering in proportion to the density of states, which in doped crystals missed measurements by more, nearly always falling short, and sometimes had the wrong sign.", "The highest power factor is sought among the dopings of 10¹⁷ to 10²¹ per cm³ that give the coefficient the carriers' own sign, and leave the Fermi level within 0.5 eV of the gap.", "Doping only moves the Fermi level in the static crystal's bands, which is crude at 10²¹ per cm³. Phonon drag and polarons are left out, and whether the crystal can be so doped or so heated isn't calculated."], "caution": "Some of these results are doubtful; see the notes after them.", "values": {"net_doping_per_cm3": [1e+18, 1e+19, 1e+20, 1e+21], "seebeck_coefficient_microvolt_per_K": {"300 K": [604, 407, 217, 73], "600 K": [434, 496, 305, 128], "900 K": [-145, 148, 345, 167]}, "seebeck_coefficient_with_scattering_by_density_of_states_microvolt_per_K": {"300 K": [532, 337, 159, 30], "600 K": [-7, 416, 237, 64], "900 K": [-276, -118, 262, 102]}, "seebeck_coefficient_by_axis_microvolt_per_K": {"a": {"300 K": [604, 407, 217, 75], "600 K": [430, 497, 305, 128], "900 K": [-124, 164, 346, 167]}, "c": {"300 K": [603, 406, 217, 70], "600 K": [444, 495, 303, 127], "900 K": [-186, 114, 343, 166]}}, "conductivity_over_relaxation_time_1e18_per_ohm_m_s": {"300 K": [0.023, 0.23, 2.3, 22], "600 K": [0.029, 0.21, 2.1, 18], "900 K": [0.32, 0.32, 1.6, 14]}, "conductivity_over_relaxation_time_by_axis_1e18_per_ohm_m_s": {"a": {"300 K": [0.024, 0.24, 2.4, 23], "600 K": [0.03, 0.22, 2.2, 19], "900 K": [0.32, 0.33, 1.7, 14]}, "c": {"300 K": [0.022, 0.22, 2.2, 20], "600 K": [0.026, 0.2, 2.0, 17], "900 K": [0.31, 0.31, 1.5, 13]}}, "undoped_seebeck_coefficient_microvolt_per_K": {"300 K": -372, "600 K": -168, "900 K": -178}, "undoped_seebeck_coefficient_with_scattering_by_density_of_states_microvolt_per_K": {"300 K": -899, "600 K": -422, "900 K": -286}, "undoped_seebeck_coefficient_by_axis_microvolt_per_K": {"a": {"300 K": -473, "600 K": -167, "900 K": -157}, "c": {"300 K": 36, "600 K": -171, "900 K": -219}}, "undoped_conductivity_over_relaxation_time_1e18_per_ohm_m_s": {"300 K": 2.2e-05, "600 K": 0.023, "900 K": 0.32}, "undoped_conductivity_over_relaxation_time_by_axis_1e18_per_ohm_m_s": {"a": {"300 K": 2.6e-05, "600 K": 0.024, "900 K": 0.32}, "c": {"300 K": 1.3e-05, "600 K": 0.02, "900 K": 0.32}}, "undoped_carriers_of_each_sign_per_cm3": {"300 K": 300000000000000.0, "600 K": 3.8e+17, "900 K": 6.4e+18}, "fermi_level_below_the_valence_band_top_eV": {"300 K": [-0.11, -0.05, 0.02, 0.15], "600 K": [-0.28, -0.16, -0.04, 0.12], "900 K": [-0.34, -0.29, -0.13, 0.07]}, "conductivity_mass_in_electron_masses": {"300 K": [1.2, 1.2, 1.2, 1.3], "600 K": [1.3, 1.3, 1.3, 1.6], "900 K": [1.7, 1.7, 1.8, 2.1]}, "seebeck_mass_in_electron_masses": {"300 K": [2.4, 2.4, 2.4, 2.5], "600 K": [2.4, 2.4, 2.5, 2.5], "900 K": [2.4, 2.4, 2.4, 2.4]}, "highest_power_factor_over_relaxation_time_1e10_W_per_m_K2_s": {"300 K": 14, "600 K": 31, "900 K": 39}, "doping_at_that_power_factor_per_cm3": {"300 K": 4e+20, "600 K": 6e+20, "900 K": 8e+20}, "seebeck_coefficient_at_that_power_factor_microvolt_per_K": {"300 K": 128, "600 K": 160, "900 K": 182}, "gap_of_these_bands_eV": 0.59}, "structure": {"cell": {"a": 5.995, "c": 11.486}, "sites": [["Zr", "2a", 0, 0, 0], ["Zr", "4d", 0, 0.5, 0.25], ["Ni", "8i", 0.2433, 0.2433, 0.1225], ["Sb", "4e", 0, 0, 0.2653], ["As", "4c", 0, 0.5, 0]], "relaxed_in": "r²SCAN", "starting_structure": "a calculated one from the Open Quantum Materials Database"}, "ground_state": {"method": "r²SCAN", "program": "dft", "energy_above_hull_meV_per_atom": 70, "magnetic_order": "none"}, "notes_on_the_results": {"notes": ["The undoped crystal's own electrons and holes change the coefficient by 10 μV/K or more up to 10¹⁸ per cm³ at 600 K and up to 10²⁰ at 900 K, and the second set's often at heavier doping and lower temperature too. Those values, of which some even have their sign reversed, hang on the gap, and on giving electrons and holes the same relaxation time. r²SCAN usually makes a gap too narrow. HSE06 gives these bands a gap of 0.75 eV.", "The bands have a gap of 0.59 eV, against a gap of 0.60 eV without spin–orbit coupling.", "Within 0.3 eV of their top, the valence bands have maxima at Γ (one valley), at Γ (one valley, 0.04 eV lower), at Γ (one valley, 0.12 eV lower) and at the zone-boundary point k = (0.5, 0.5, 0) (2 valleys, in one spin–orbit branch, 0.29 eV lower). Here k is in the reciprocal axes of the conventional cell. Valleys with a barrier of under 15 meV between them count as one. Where the coupling parts the spins, a valley that is named for a point may lie beside it.", "The remaining notes are on the crystal's structure and ground state.", "Without spin–orbit coupling, a narrow gap in r²SCAN of a compound of Sb, Te, Hg or Tl can be too wide as well as too narrow."]}, "run_times": {"this_property": ["r²SCAN+SOC single point with band energies, 3 runs (11 atoms, 5×5×5 k-mesh): from 32 s (bands at 27 k-points) to 77 s (bands at 81 k-points) on 16 vCPUs (Intel Xeon), summing to 2.9 min.", "BoltzTraP2, band interpolation and Boltzmann transport (11 atoms, 26 bands, 161 irreducible k-points): 7 s on 4 vCPUs (AMD EPYC).", "BoltzTraP2, band interpolation and search for valleys (11 atoms, 26 bands, 161 irreducible k-points): 3 s on 4 vCPUs (AMD EPYC).", "Together these used 46 vCPU-minutes."]}}